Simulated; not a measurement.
{"reaction": "Cu(NMe2) → Cu + NMe2", "what": "Loss of NMe2 from (dimethylamido)copper as a radical, in the gas", "ligands": {"NMe2": "dimethylamido"}, "about": "Each species is calculated as one uncharged molecule in vacuum, in its lowest form found, whatever its form in a real solid, liquid or vapour. Molecules are chosen to fill series, and some have never been made.", "series": ["Loss of NMe2 from M(NMe2) as a radical, in the gas", "Loss of X from CuX as a radical, in the gas"], "method": {"program": "Our DFT code, in Gaussian basis sets, with all electrons and scalar relativity (X2C).", "structures": "Shapes, conformers and spins were searched with the learned potential OrbMol-v2. The lowest few of each spin were then relaxed in PBE0-D3(BJ), which also gave the harmonic vibrations. That used x2c-TZVPPall on C and H, and the energies' basis on other atoms.", "energies": "Single points on those structures, each with a search for lower electronic states, in x2c-TZVPPall (quadruple zeta from K on) with added diffuse functions, and with no counterpoise correction. Open shells are unrestricted, and so is a singlet where that lowers it. Each species has the spin that is lowest in ωB97M-V, which is the main method. ωB97M(2) is a double hybrid. Its second-order term can fail badly for a partly filled d shell, above all in the first row.", "CCSD(T)": "On restricted Hartree–Fock orbitals, in x2c-TZVPPall, plus MP2's change on going to x2c-QZVPPall with added diffuse functions. Hf to Hg instead have cc-pwCVTZ-PP and cc-pwCVQZ-PP, with core potentials. The valence is correlated, with any shells just under it, and the rest is frozen. It isn't extrapolated to a complete basis. Where CCSD(T)'s reference wasn't Hartree–Fock's lowest determinant, both runs of MP2 kept that reference, by maximum overlap. ", "ωB97M-V in PySCF": "A repeat in a second code, PySCF, on the same structures, in def2-TZVPPD, which has core potentials beyond Kr and otherwise no relativity.", "thermal_terms": "An ideal gas at 1 bar, of rigid rotors with PBE0-D3(BJ)'s unscaled harmonic vibrations. The entropy of modes under about 100 cm⁻¹ is damped by Grimme's formula. Only one conformer counts, so entropies and free energies of floppy molecules are rough. All the methods share these terms, and the spin–orbit shift.", "charges_and_bond_orders": "Intrinsic charges and spin populations come from our DFT code's own form of intrinsic atomic orbitals, and bond orders are Wiberg–Mayer indices in similar orbitals.", "spin_orbit_coupling": "Only degenerate radicals' first-order lowering is counted, from their PBE0 orbitals, or for a free atom from our DFT code's built-in PBE atom."}, "check_against_measurements": "This reaction counts as unchecked, as the check had too few cases like it. On 30 measured transition metals' bond enthalpies (nearly all to F, Cl or methyl, and none of them to Zr or Hf), ωB97M-V is off by a mean of 18 kJ/mol (4.8%), and passes the marks that were set beforehand.", "check_of_the_search": "Of 139 random reactions that were searched again, with 2.5 times the effort and other random starts, 0 of 263 species and 2 of 32 saddles came out over 4 kJ/mol lower. The largest fall in a barrier was 41 kJ/mol (13%). The reaction enthalpies moved by a mean of 0.1 kJ/mol (0.04%). That leaves out 1 whose repeat hadn't ended.", "doubts": ["Some of these results are doubtful; see the notes after them."], "products_less_reactants": {"enthalpy_at_298_K_kJ_per_mol": {"ωB97M-V": 185.1, "PBE0-D3(BJ)": 168.9, "r²SCAN-D4": 189.8, "ωB97M(2)": 199.7, "CCSD(T)": 206.6, "ωB97M-V in PySCF": 175.3}, "agreement": "The 6 values agree on its sign. They span 38 kJ/mol, or 20% of ωB97M-V's.", "its_parts_kJ_per_mol": {"ωB97M-V electronic energy": 190.2, "spin–orbit shift": 0.0, "PBE0-D3(BJ) zero-point energy": -9.1, "heating to 298 K": 4.1}, "PBE0-D3(BJ)_entropy_at_298_K_J_per_mol_K": 131, "ωB97M-V_Gibbs_energy_at_1_bar_kJ_per_mol": {"298 K": 146, "500 K": 120, "700 K": 95}, "D3(BJ)_dispersion's_part_of_PBE0's_value_kJ_per_mol": 6.5}, "the_broken_bond_in_PBE0-D3(BJ)": {"ligand": "NMe2", "distances_Å": {"Cu–N": 1.811}, "bond_order": 0.78, "relaxed_force_constant_N_per_m": 249, "ligand's_intrinsic_charge_e": -0.46, "ligand's_Bader_charge_e": -0.42, "electronic_energy_to_part_the_unrelaxed_fragments_kJ_per_mol": 176, "their_relaxation_afterwards_kJ_per_mol": {"the rest": 0, "the ligand": -3}}, "ceilings_on_the_rate": {"method": "A rough ceiling, as no path was searched: the equilibrium constant, times the rate at which the two products would rejoin if every collision of hard spheres 5 Å across did so, and at most kT/h. A barrier to rejoining, a change of spin or the need to line up makes the real rate lower, perhaps by powers of ten. It's the forward rate alone, in the high-pressure limit, so a small molecule at a reactor's pressure can be far slower, and a surface far faster. The rates aren't checked against measurements, and an error of 10 kJ/mol changes one 8-fold at 300 °C. The methods share their entropies, whose error can be tenfold too, and isn't in the spread.", "200 °C": {"log10_of_the_rate_per_s": {"ωB97M-V": -3.8, "PBE0-D3(BJ)": -2.0, "r²SCAN-D4": -4.3, "ωB97M(2)": -5.4, "CCSD(T)": -6.1}, "spread_across_methods_in_powers_of_ten": 4.2, "in_ωB97M-V": {"set_by": "the products' parting", "ΔH_kJ_per_mol": 185, "log10_of_the_prefactor_of_exp(−ΔH/RT)_per_s": 16.7}}, "300 °C": {"log10_of_the_rate_per_s": {"ωB97M-V": -0.3, "PBE0-D3(BJ)": 1.2, "r²SCAN-D4": -0.7, "ωB97M(2)": -1.6, "CCSD(T)": -2.2}, "spread_across_methods_in_powers_of_ten": 3.4, "in_ωB97M-V": {"set_by": "the products' parting", "ΔH_kJ_per_mol": 185, "log10_of_the_prefactor_of_exp(−ΔH/RT)_per_s": 16.6}}, "400 °C": {"log10_of_the_rate_per_s": {"ωB97M-V": 2.2, "PBE0-D3(BJ)": 3.4, "r²SCAN-D4": 1.8, "ωB97M(2)": 1.1, "CCSD(T)": 0.5}, "spread_across_methods_in_powers_of_ten": 2.9, "in_ωB97M-V": {"set_by": "the products' parting", "ΔH_kJ_per_mol": 185, "log10_of_the_prefactor_of_exp(−ΔH/RT)_per_s": 16.6}}}, "species": [{"species": "Cu(NMe2)", "name": "(dimethylamido)copper", "formula": "C2H6CuN", "spin": "singlet", "spins_tried": ["singlet", "triplet"], "starts_relaxed": {"by the learned potential": 22, "by DFT, until clearly higher": 2}, "in_PBE0-D3(BJ)": {"bonds_to_the_centre": [{"ligand": "NMe2", "count": 1, "distances_Å": {"Cu–N": 1.811}, "bond_order": 0.78, "relaxed_force_constant_N_per_m": 249, "ligand's_intrinsic_charge_e": -0.46}], "centre's_charge_e": {"intrinsic": 0.46, "Bader": 0.41}, "dipole_moment_D": 2.34, "highest_filled_level_eV": -5.2, "orbital_gap_eV": 2.99, "zero_point_energy_kJ_per_mol": 211.9, "entropy_at_298_K_J_per_mol_K": 315, "strongest_harmonic_infrared_bands_[cm⁻¹,km/mol]": [[975, 42], [1210, 52], [2937, 283], [2973, 122], [3099, 50]], "atoms_Å": "Cu 0.000 0.000 0.000; C 1.057 2.558 -0.133; N 0.116 1.648 -0.741; C 0.225 1.696 -2.179; H 0.839 3.583 -0.472; H 0.965 2.548 0.955; H 2.112 2.362 -0.387; H -0.501 1.030 -2.650; H 1.224 1.441 -2.571; H 0.004 2.719 -2.524"}}, {"species": "Cu", "name": "copper atom", "formula": "Cu", "spin": "doublet", "⟨S²⟩_in_ωB97M-V": 0.75, "in_PBE0-D3(BJ)": {"centre's_intrinsic_spin_population": 1.0, "dipole_moment_D": 0.0, "highest_filled_level_eV": -5.53, "orbital_gap_eV": 2.73, "zero_point_energy_kJ_per_mol": 0.0, "entropy_at_298_K_J_per_mol_K": 166, "atoms_Å": "Cu 0.000 0.000 0.000"}}, {"species": "NMe2", "name": "dimethylaminyl radical", "formula": "C2H6N", "smiles": "C[N]C", "spin": "doublet", "⟨S²⟩_in_ωB97M-V": 0.754}], "notes_on_the_results": {"doubts": ["Our DFT code warned of Cu in CCSD(T) (reference not lowest), so that method's value is less sure."]}, "run_times": ["search over shapes, conformers and spins, with the learned potential OrbMol-v2, 2 runs (9 to 10 atoms): 11 to 26 s each on 4 vCPUs (AMD EPYC).", "PBE0-D3(BJ) relaxations and vibrations, in our DFT code, 3 runs (1 to 10 atoms): 16 to 175 s each on 4 vCPUs (AMD EPYC).", "single points in four functionals, with PBE0's charges and bond orders, in our DFT code, 3 runs (1 to 10 atoms): 23 to 225 s each on 4 vCPUs (AMD EPYC).", "CCSD(T) in a triple-zeta basis, and MP2 in a quadruple-zeta one, in our DFT code, 2 runs (9 to 10 atoms): 28 to 77 s each on 8 vCPUs (AMD EPYC).", "CCSD(T) in a triple-zeta basis, and MP2 in a quadruple-zeta one, in our DFT code, 2 runs (1 atoms): 8 to 10 s each on 4 vCPUs (AMD EPYC).", "PBE0-D3(BJ) single points of the two unrelaxed fragments, in our DFT code (1 atoms): 11 s on 4 vCPUs (AMD EPYC)."]}